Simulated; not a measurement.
{"formula": "BaDy2PdO5", "space_group": "P4/mbm", "property": "point defect", "of": {"defect": "Pd vacancy"}, "method": {"name": "HSE06 supercell at one k-point, with the atoms held where r²SCAN left them after a search in PBEsol, and corrected for its size", "program": "VASP 6.6.1, with our DFT code for the band gap and the permittivities, and pydefect 0.10.1 for the correction", "known_error": "This sort of defect wasn't checked systematically, but donors' levels deeper than 0.1 eV were 0.3 eV from measured ones on average, and anion vacancies' 0.5 eV; it binds localised holes less deeply than our study in r²SCAN, by up to 2 eV in the widest gaps."}, "notes": ["At a charge of 0 or above, the vacancy's holes can bond the anions around it in many ways. So further starting structures brought those anions together, or moved one towards the empty site. The most promising new structures, if any, were also relaxed in r²SCAN, and count where it finds them clearly lower. A still lower one isn't ruled out.", "In such a compound of Pd, HSE06's gap may be too wide as well as too narrow, and the levels' depths err with it.", "The remaining notes are on the crystal's structure and ground state.", "Dy is calculated as trivalent, with its 4f electrons held in the core, so their moment and levels are left out. Its PAW file is pslibrary's, regenerated with an added f projector that was set by agreement with VASP.", "The gap in r²SCAN is usually too narrow, but the 4f levels that are left out, above all Pr's and Tb's, can really lie inside a wide gap, and make the real one narrower still."], "caution": "Some of these results are doubtful; see the notes after them.", "values": {"host_band_gap_eV": 3.89, "stable_charges": null, "transition_levels": [{"charges": "+2/0", "above_valence_band_eV": null, "below_conduction_band_eV": null}, {"charges": "0/-2", "above_valence_band_eV": 0.87, "below_conduction_band_eV": 3.02}]}, "structure": {"cell": {"a": 6.512, "c": 5.855}, "sites": [["Ba", "2a", 0, 0, 0], ["Dy", "4h", 0.1731, 0.6731, 0.5], ["Pd", "2d", 0, 0.5, 0], ["O", "2b", 0, 0, 0.5], ["O", "8k", 0.3591, 0.8591, 0.259]], "relaxed_in": "r²SCAN", "starting_structure": "a measured one from the Crystallography Open Database"}, "ground_state": {"method": "r²SCAN", "program": "our DFT code", "energy_above_hull_meV_per_atom": 0, "magnetic_order_without_4f_moments": "none"}, "notes_on_the_results": {"notes": ["Charges from +2 to −2 were calculated, in a supercell of 72 atoms whose images lie 10.9 Å apart. There, at one mean-value k-point, away from Γ, VASP relaxed 21 defect structures with PBEsol, and then, with r²SCAN, the best at each charge that the defect held. A relaxation stops, often at its first step in the second functional, once it is predicted to gain under 4 meV more in the first or 8 meV in the second, and that gain is counted. One that runs out of steps may have up to 50 meV left. The size correction (after Kumagai and Oba) uses a static permittivity of 23.", "VASP then ran HSE06 on four of the defect's structures and on the perfect cell, with the atoms held. Those are the states that were stable in r²SCAN or might become so, and the hybrid hasn't tested any other charge. The valence-band top is the perfect cell's highest level, moved by r²SCAN's step from its k-point to the true top, and the gap of 3.9 eV is HSE06's by our DFT code. The 4f electrons of Dy are held in the core, so any band edge, level or trapping that they would bring is left out.", "As the Fermi level rises through the gap, the defect's charge seems to go from +2 to 0, then −2. (+2/0) isn't settled: at a charge of +1, its electron might trap itself in so polar a crystal, and no distortion that would trap it was calculated. Whatever that state's energy, the charges +2 and 0 cross 0.55 eV above the valence-band top and 3.33 eV below the conduction-band bottom. The charge of 0 may not be stable at all, since the state at a charge of +1 may lie lower. (0/−2) lies 0.87 eV above the valence-band top and 3.02 eV below the conduction-band bottom. It takes more than one electron at once (negative U), and there the charge −1 lies 0.21 eV higher.", "Counting from the valence-band top, the study from r²SCAN's energies, in the same gap, has (+2/0) unsettled at 0.50 eV; (0/−1) at 0.78 eV; (−1/−2) at 0.81 eV. That study's energy at a charge of −1 isn't plain r²SCAN's, whose self-interaction tends to spread a carrier. The trapped hole's energy is taken from its orbital, as calculated in the same structure without that carrier.", "At a charge of −2, its 4 nearest O (at first 2.00 Å away) move about 0.1 Å outwards. At a charge of 0, its 4 nearest O (at first 2.00 Å away) move by up to 0.1 Å outwards and 0.3 Å inwards, and two O have formed a bond of 1.53 Å. At a charge of +2, its 4 nearest O (at first 2.00 Å away) move about 0.3 Å inwards, and 4 atoms have between them formed 2 O–O bonds of 1.53 Å.", "At a charge of +2, HSE06 leaves a force of 1.0 eV/Å, net of any in the perfect cell, on an atom, so that state might gain up to some tenths of an eV by relaxing. With self-interaction taken out, the study in r²SCAN traps a hole 0.81 eV from the valence-band top, at a charge of −1. Methods can differ by half an eV or more on such a carrier, even on one structure."]}, "run_times": {"this_property": ["Our DFT code, r²SCAN single point (18 atoms, 36 k-points): 13 s on 4 vCPUs (Intel Xeon).", "Our DFT code, HSE06 single point with band energies (18 atoms, 36 k-points, bands at 6 k-points): 2.6 min on 16 vCPUs (Intel Xeon).", "Our DFT code, r²SCAN single point with band energies (18 atoms, 5×5×5 k-mesh, bands at 4 k-points): 21 s on 4 vCPUs (Intel Xeon).", "Our DFT code, r²SCAN DFPT Γ-point phonons, permittivity and Born charges with their ground state (18 atoms, 54 k-points, 96-point k-mesh for the field's response in a reduced basis): 4.4 min on 16 vCPUs (AMD EPYC).", "pydefect, finite-size charge corrections, 24 runs: 2 to 4 s each on 4 vCPUs, summing to 63 s.", "Its runs, timed or not, include those on the perfect crystal, and the semilocal search for the defect's structures."]}}